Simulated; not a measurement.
{"formula": "Na2CeThTe4", "space_group": "P2/m", "property": "band gap", "method": {"name": "HSE06, without phonons or spin–orbit coupling", "program": "dft", "known_error": "In our tests HSE06 left no gap in two magnets that are measured to have one of about 1 eV or more."}, "notes": ["The calculation keeps the crystal's symmetry, so it could miss a gap that needs orbitals or charges to order, or atoms to pair.", "The remaining notes are on the crystal's structure and ground state.", "r²SCAN leaves the 4f electron of trivalent Ce at the Fermi level, which can make an insulator a metal. A partly filled 4f shell has several states in r²SCAN, and a calculation can end in one that is up to 0.1 eV per atom above the lowest.", "r²SCAN+rVV10 can give a metal moments that are too large, or that the real one lacks, and can choose the wrong order."], "caution": "The crystal's structure or ground state is in some doubt; see the notes after the results.", "values": {"band_gap_eV": 0.0}, "structure": {"cell": {"a": 7.804, "b": 4.464, "c": 7.927, "beta": 108.81}, "sites": [["Na", "1a", 0, 0, 0], ["Na", "1e", 0.5, 0.5, 0], ["Ce", "1f", 0, 0.5, 0.5], ["Th", "1g", 0.5, 0, 0.5], ["Te", "2m", 0.2543, 0, 0.7476], ["Te", "2n", 0.2543, 0.5, 0.2524]], "relaxed_in": "r²SCAN+rVV10", "starting_structure": "a calculated one from the Alexandria database"}, "ground_state": {"method": "r²SCAN+rVV10", "program": "dft", "energy_above_hull_meV_per_atom": 26, "band_gap_eV": 0.0, "band_gap_with_spin_orbit_eV": 0.0, "magnetic_order": "ferromagnetic", "kind_of_order_is_decided_in_this_method": false}, "notes_on_the_results": {"notes": ["Neither spin has a gap at the Fermi level in HSE06.", "The remaining notes are on the crystal's structure and ground state.", "The magnetic order is undecided, since the states that were compared may fill their orbitals differently."]}, "run_times": {"this_property": ["HSE06 single point with band energies, with its SCF unconverged, 2 runs (8 atoms, 54 k-points, bands at 13 k-points, spin-polarised): 2.5 to 3.0 min each on 16 vCPUs (Intel Xeon).", "PBEsol+U single point, 2 runs (8 atoms, 12 k-points, spin-polarised): 18 s to 3.0 min each on 4 vCPUs (Intel Xeon).", "PBEsol+U search for the lowest filling of the orbitals (8 atoms, 12 k-points, spin-polarised, light settings): 93 s on 4 vCPUs (Intel Xeon).", "HSE06 single point with band energies (8 atoms, 54 k-points, bands at 13 k-points, spin-polarised): 15 min on 16 vCPUs (Intel Xeon).", "Together these used 5.8 vCPU-hours."]}}